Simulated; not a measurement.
{"formula": "TaNi4Cu", "space_group": "F-43m", "property": "Bader charges", "method": {"name": "r²SCAN, with Bader's analysis of the density", "program": "our DFT code", "known_error": "In our tests on over 100 crystals, our DFT code's and VASP's mean charges of an element differed by 0.01 e in the median, and by about 0.3 e at most, in perchlorates, where our DFT code's match a calculation with all the electrons."}, "notes": ["A Bader charge is not an oxidation state: in a salt it's usually smaller, and in an alloy it also counts how the atoms share the space.", "Our own script averages the atoms' charges, and gives any maximum of the density on a bond between two like atoms of a non-metal or metalloid to those atoms.", "Electrons between the atoms, as in an electride, count as an atom's unless the density has a maximum there.", "The values leave out spin–orbit coupling."], "values": {"mean_charges_e": {"Ta": 1.44, "Ni": -0.35, "Cu": -0.03}, "mean_basin_volumes_Å3": {"Ta": 13.4, "Ni": 11.2, "Cu": 12.0}}, "structure": {"cell": {"a": 6.553}, "sites": [["Ta", "4a", 0, 0, 0], ["Ni", "16e", 0.6245, 0.6245, 0.6245], ["Cu", "4c", 0.25, 0.25, 0.25]], "relaxed_in": "r²SCAN", "starting_structure": "a calculated one from the Alexandria database"}, "ground_state": {"method": "r²SCAN", "program": "our DFT code", "energy_above_hull_meV_per_atom": 40, "magnetic_order": "none"}, "run_times": {"this_property": ["Our DFT code, r²SCAN single point with Bader charges (6 atoms, 11×11×11 k-mesh): 20 s on 4 vCPUs (AMD EPYC)."]}}